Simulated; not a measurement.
{"formula": "MgAl3", "space_group": "Pm-3m", "property": "orbital make-up of the electronic states", "method": {"name": "r²SCAN, with Löwdin's projections of the states", "program": "our DFT code", "known_error": "In our tests on 61 crystals, our DFT code and VASP agreed within 0.05 eV on a centre and 1 point on a share nine times in ten, but another choice of orbitals often changes a share by 10 to 60% of itself, and typically moves a centre by 0.1 eV, or by 0.3 for an early metal's d and 0.7 for a metal's p."}, "notes": ["Our DFT code projects the states on free atoms' orbitals, made orthogonal by Löwdin's method, and our own script averages over energy, so counts and shares are approximate.", "A shell's centre is the mean energy of the middle 80% of its filled states, over all its element's atoms, and its marks are the means around their 10% and 90% points. Its count includes its share of the bonds, so a formally empty shell has one too.", "Energies are from the Fermi level, and states are counted down to −17 eV. A shell may have gaps between its marks, so its centre is a mean and needn't be a level. Weight in a distant band can pull a mark far out, and the centre too.", "Densities of states are of both spins, and are converged to about 5%, except beside narrow peaks and in dips. Those at the Fermi level are averaged over about 0.1 eV, so beside a steep edge they take in its tail.", "The rest of the states lies in shells that aren't named, such as most elements' outer s, or in no orbital, as between the atoms. Most metals' empty p shells aren't projected on, so their neighbours' counts and shares take in part of that weight."], "structure": {"cell": {"a": 4.104}, "sites": [["Mg", "1a", 0, 0, 0], ["Al", "3c", 0, 0.5, 0.5]], "relaxed_in": "r²SCAN", "starting_structure": "a calculated one from the Open Quantum Materials Database"}, "values": {"filled_shells": {"Al 3p": {"electrons_per_atom": 2.4, "centre_eV": -3.82, "lower_mark_eV": -7.9, "upper_mark_eV": -0.8}}, "states_at_the_fermi_level_per_eV_per_atom": 0.33, "mean_states_per_eV_per_atom_in_ranges_from_the_fermi_level": {"−1.5 to 0 eV": 0.35, "−0.3 to 0 eV": 0.36, "0 to 0.3 eV": 0.32, "0 to 1.5 eV": 0.38}, "shares_at_the_fermi_level_percent": {"Al 3p": 64, "the rest": 36}, "states_at_the_fermi_level_per_eV_per_atom_of_its_element": {"Al 3p": 0.29}}, "ground_state": {"method": "r²SCAN", "program": "our DFT code", "energy_above_hull_meV_per_atom": 18, "magnetic_order": "none"}, "notes_on_the_results": {"notes": ["Within 1.5 eV of the Fermi level the density of states, per eV and atom and averaged over about 0.1 eV, is highest (0.43) at +1.10 eV. Within 1.5 eV of the Fermi level it is lowest (0.31) at −1.40 eV."]}, "run_times": {"this_property": ["Our DFT code, r²SCAN single point with density of states (4 atoms, 9×9×9 k-mesh, 16×16×16 k-mesh for the density of states): 5 s on 4 vCPUs (AMD EPYC)."]}}